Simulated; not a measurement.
{"formula": "Rb3KO2", "space_group": "C2/m", "property": "spin–orbit splittings at the band edges", "method": {"name": "r²SCAN with spin–orbit coupling", "program": "dft", "known_error": "In our tests on 11 semiconductors with no atom heavier than tellurium, r²SCAN's split-off energies were typically 5% under the measured ones (in Carrier and Wei, arXiv:cond-mat/0403409), while its gaps are usually too narrow, and its spin splittings have had only one test against measurement (Sakano et al., arXiv:1205.3005)."}, "notes": ["The bands, and so the gap, were made self-consistent with spin–orbit coupling, with no atom moved.", "The crystal has an inversion, which with time reversal keeps every level twofold, so no band's spins are split.", "Coordinates of k are in the reciprocal axes of the conventional cell.", "The remaining notes are on the crystal's structure and ground state.", "The gap in r²SCAN+rVV10 is typically 20 to 30% too narrow, by our tests."], "caution": "The crystal's structure or ground state is in some doubt; see the notes after the results.", "values": {"r²SCAN_gap_without_the_coupling_eV": 1.98, "r²SCAN_gap_with_the_coupling_eV": 1.98, "valence_top_at": "zone-boundary point k = (0.5, 0.5, −0.5)", "conduction_bottom_at": "Γ", "valence_spin_splitting_meV": 0, "valence_spin_splitting_coefficient_α_eV_Å": 0, "conduction_spin_splitting_meV": 0, "conduction_spin_splitting_coefficient_α_eV_Å": 0}, "structure": {"cell": {"a": 15.519, "b": 4.652, "c": 8.122, "beta": 100.35}, "sites": [["Rb", "4i", 0.0588, 0, 0.1916], ["Rb", "4i", 0.1871, 0, 0.5648], ["Rb", "4i", 0.3162, 0, 0.9414], ["K", "4i", 0.4378, 0, 0.3185], ["O", "4i", 0.1247, 0, 0.8677], ["O", "4i", 0.3821, 0, 0.6193]], "relaxed_in": "r²SCAN+rVV10", "starting_structure": "a calculated one from the Alexandria database"}, "ground_state": {"method": "r²SCAN+rVV10", "program": "dft", "energy_above_hull_meV_per_atom": 7, "magnetic_order": "none"}, "notes_on_the_results": {"notes": ["Without the coupling, neither edge is a threefold level that lies clear of the other bands, so no split-off energy is given.", "The remaining notes are on the crystal's structure and ground state.", "The crystal's relaxation moved far from the starting structure."]}, "run_times": {"this_property": ["r²SCAN single point, 2 runs (12 atoms): 8 s (36 k-points) and 18 s (128 k-points) on 4 vCPUs (Intel Xeon).", "r²SCAN single point with band energies (12 atoms, 36 k-points, bands at 85 k-points): 5 s on 16 vCPUs (AMD EPYC).", "r²SCAN single point with band energies, 2 runs (12 atoms, 36 k-points): 11 s (bands at 15 k-points) and 19 s (bands at 32 k-points) on 4 vCPUs (Intel Xeon).", "r²SCAN+SOC single point with band energies (12 atoms, 36 k-points, with a search for the band edges over many further k-points): 13 s on 16 vCPUs (Intel Xeon).", "Together these used 8.5 vCPU-minutes."]}}